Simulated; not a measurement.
{"formula": "Co2CrGe", "space_group": "P4/mmm", "property": "orbital make-up of the electronic states", "method": {"name": "r²SCAN, with Löwdin's projections of the states", "program": "our DFT code", "known_error": "In our tests on 61 crystals, our DFT code and VASP agreed within 0.05 eV on a centre and 1 point on a share nine times in ten, but another choice of orbitals often changes a share by 10 to 60% of itself, and typically moves a centre by 0.1 eV, or by 0.3 for an early metal's d and 0.7 for a metal's p."}, "notes": ["Our DFT code projects the states on free atoms' orbitals, made orthogonal by Löwdin's method, and our own script averages over energy, so counts and shares are approximate.", "A shell's centre is the mean energy of the middle 80% of its filled states, over all its element's atoms, and its marks are the means around their 10% and 90% points. Its count includes its share of the bonds, so a formally empty shell has one too.", "Energies are from the Fermi level, and states are counted down to −12 eV, or −17 for Cr 3d, Ge 4s and Ge 4p. A shell may have gaps between its marks, so its centre is a mean and needn't be a level. Weight in a distant band can pull a mark far out, and the centre too.", "Densities of states are of both spins, and are converged to about 5%, except beside narrow peaks and in dips. Those at the Fermi level are averaged over about 0.1 eV, so beside a steep edge they take in its tail.", "The rest of the states lies in shells that aren't named, such as most elements' outer s, or in no orbital, as between the atoms. Most metals' empty p shells aren't projected on, so their neighbours' counts and shares take in part of that weight.", "The remaining notes are on the crystal's structure and ground state.", "r²SCAN puts the magnetic metals Cr, Fe and Co too low in energy beside many of their compounds, so one that has been made can seem unstable, most of all where that element is among its competing phases.", "r²SCAN can give a metal moments that are too large, or that the real one lacks, and can choose the wrong order."], "values": {"filled_shells": {"Co 3d": {"electrons_per_atom": 7.9, "centre_eV": -1.98, "lower_mark_eV": -4.0, "upper_mark_eV": -0.6}, "Cr 3d": {"electrons_per_atom": 5.2, "centre_eV": -1.8, "lower_mark_eV": -4.5, "upper_mark_eV": -0.3}, "Ge 4s": {"electrons_per_atom": 1.4, "centre_eV": -9.86, "lower_mark_eV": -11.7, "upper_mark_eV": -4.8}, "Ge 4p": {"electrons_per_atom": 3.0, "centre_eV": -4.62, "lower_mark_eV": -7.3, "upper_mark_eV": -2.0}}, "states_at_the_fermi_level_per_eV_per_atom": 0.31, "mean_states_per_eV_per_atom_in_ranges_from_the_fermi_level": {"−1.5 to 0 eV": 1.47, "−0.3 to 0 eV": 0.7, "0 to 0.3 eV": 0.24, "0 to 1.5 eV": 0.36}, "shares_at_the_fermi_level_percent": {"Cr 3d": 50, "Co 3d": 34, "Ge 4p": 5, "Ge 4s": 3, "the rest": 8}, "states_at_the_fermi_level_per_eV_per_atom_of_its_element": {"Co 3d": 0.21, "Cr 3d": 0.63, "Ge 4s": 0.034, "Ge 4p": 0.065}}, "structure": {"cell": {"a": 3.954, "c": 2.958}, "sites": [["Co", "2e", 0, 0.5, 0.5], ["Cr", "1a", 0, 0, 0], ["Ge", "1c", 0.5, 0.5, 0]], "relaxed_in": "r²SCAN", "starting_structure": "a calculated one from the Open Quantum Materials Database"}, "ground_state": {"method": "r²SCAN", "program": "our DFT code", "energy_above_hull_meV_per_atom": 86, "magnetic_order": "ferromagnetic"}, "notes_on_the_results": {"notes": ["Within 1.5 eV of the Fermi level the density of states, per eV and atom and averaged over about 0.1 eV, is highest (2.49) at −0.65 eV. It stays above half of that from −0.93 to −0.28 eV. Within 1.5 eV of the Fermi level it is lowest (0.19) at +1.00 eV.", "The remaining notes are on the crystal's structure and ground state.", "The crystal lies 86 meV per atom above another structure of this formula, one from the Materials Project in space group Fm-3m."]}, "run_times": {"this_property": ["Our DFT code, r²SCAN single point with density of states (4 atoms, 972 k-points, 6,358-point k-mesh for the density of states, spin-polarised): 1.9 min on 4 vCPUs (Intel Xeon)."]}}